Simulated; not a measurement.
{"formula": "Ca12Al14O33", "space_group": "I-4", "property": "Seebeck coefficient against doping and temperature", "of": {"carriers": "electrons"}, "method": {"name": "Boltzmann equation at a constant relaxation time, on HSE06's bands with spin–orbit coupling, as our own script fitted them to its levels and r²SCAN's", "program": "The DFT code and BoltzTraP2 26.3.1", "known_error": "In our only tests with gaps over 1 eV in r²SCAN, on three oxides and TiCoSb, whose gaps reach 2.2 eV, it fell short of all 14 measured coefficients, typically by a third. Our checks add no k-points between the lines that a note describes, so a value can occasionally be off by several times what they show, above all where many bands cross near an edge, as in a supercell."}, "notes": ["Each mass is that of one parabolic band with as many electrons and the same conductivity or Seebeck coefficient.", "The values without an axis are for grains of all orientations side by side.", "While one sign of carrier conducts, the coefficient depends on how the relaxation time changes with energy, and not on its length. The second set of values has scattering in proportion to the density of states, which in doped crystals missed measurements by more, nearly always falling short, and sometimes had the wrong sign.", "The highest power factor is sought among the dopings of 10¹⁷ to 10²¹ per cm³ that give the coefficient the carriers' own sign, and leave the Fermi level within 0.5 eV of the gap.", "Doping only moves the Fermi level in the static crystal's bands, which is crude at 10²¹ per cm³. Phonon drag and polarons are left out, and whether the crystal can be so doped or so heated isn't calculated.", "The remaining notes are on the crystal's structure and ground state.", "The gap in r²SCAN is typically 20 to 30% too narrow, by our tests."], "caution": "Some of these results are doubtful; see the notes after them.", "values": {"net_doping_per_cm3": [1e+18, 1e+19, 1e+20, 1e+21], "seebeck_coefficient_microvolt_per_K": {"300 K": [-411, -219, -72, null], "600 K": [-501, -305, -130, null], "900 K": [-554, -357, -172, null]}, "seebeck_coefficient_with_scattering_by_density_of_states_microvolt_per_K": {"300 K": [-365, -178, -46, null], "600 K": [-453, -258, -91, null], "900 K": [-504, -308, -127, null]}, "seebeck_coefficient_by_axis_microvolt_per_K": {"a": {"300 K": [-411, -219, -72, null], "600 K": [-501, -305, -130, null], "900 K": [-554, -357, -172, null]}, "c": {"300 K": [-411, -220, -72, null], "600 K": [-501, -305, -130, null], "900 K": [-554, -357, -172, null]}}, "conductivity_over_relaxation_time_1e18_per_ohm_m_s": {"300 K": [0.053, 0.52, 5.0, null], "600 K": [0.051, 0.51, 4.9, null], "900 K": [0.049, 0.49, 4.8, null]}, "conductivity_over_relaxation_time_by_axis_1e18_per_ohm_m_s": {"a": {"300 K": [0.053, 0.53, 5.1, null], "600 K": [0.051, 0.51, 4.9, null], "900 K": [0.05, 0.49, 4.8, null]}, "c": {"300 K": [0.052, 0.51, 4.9, null], "600 K": [0.05, 0.5, 4.8, null], "900 K": [0.048, 0.48, 4.7, null]}}, "fermi_level_above_the_conduction_band_bottom_eV": {"300 K": [-0.06, 0.01, 0.14, null], "600 K": [-0.17, -0.05, 0.12, null], "900 K": [-0.31, -0.12, 0.1, null]}, "conductivity_mass_in_electron_masses": {"300 K": [0.54, 0.54, 0.56, null], "600 K": [0.55, 0.56, 0.57, null], "900 K": [0.57, 0.57, 0.59, null]}, "seebeck_mass_in_electron_masses": {"300 K": [0.53, 0.53, 0.53, null], "600 K": [0.53, 0.53, 0.54, null], "900 K": [0.53, 0.53, 0.54, null]}, "highest_power_factor_over_relaxation_time_1e10_W_per_m_K2_s": {"300 K": 3.0, "600 K": 8.2, "900 K": 14}, "doping_at_that_power_factor_per_cm3": {"300 K": 3e+19, "600 K": 9e+19, "900 K": 2e+20}, "seebeck_coefficient_at_that_power_factor_microvolt_per_K": {"300 K": -133, "600 K": -134, "900 K": -142}, "gap_of_these_bands_eV": 3.16}, "structure": {"cell": {"a": 12.002, "c": 11.903}, "sites": [["Ca", "4e", 0, 0, 0.3213], ["Ca", "4f", 0, 0.5, 0.5144], ["Ca", "8g", 0.1113, 0.2468, 0.1227], ["Ca", "8g", 0.1352, 0.7543, 0.6232], ["Al", "2a", 0, 0, 0], ["Al", "2c", 0, 0.5, 0.25], ["Al", "8g", 0.0165, 0.7692, 0.8567], ["Al", "8g", 0.0181, 0.7304, 0.3925], ["Al", "8g", 0.1259, 0.2504, 0.6256], ["O", "2b", 0, 0, 0.5], ["O", "8g", 0.0353, 0.192, 0.7232], ["O", "8g", 0.0373, 0.308, 0.5249], ["O", "8g", 0.058, 0.5972, 0.3411], ["O", "8g", 0.0594, 0.8932, 0.9207], ["O", "8g", 0.0675, 0.3181, 0.9364], ["O", "8g", 0.0691, 0.1938, 0.3068], ["O", "8g", 0.1473, 0.7114, 0.816], ["O", "8g", 0.1534, 0.7797, 0.4273]], "relaxed_in": "r²SCAN", "starting_structure": "a calculated one from the Alexandria database"}, "ground_state": {"method": "r²SCAN", "program": "dft", "energy_above_hull_meV_per_atom": 17, "magnetic_order": "none"}, "notes_on_the_results": {"notes": ["The bands are r²SCAN's, corrected by a fit to HSE06's own levels at 33 k-points. Near the edges the fit misses a point that is left out of it by about 1 meV, on average.", "The bands have a gap of 3.16 eV, against a gap of 2.25 eV in r²SCAN with spin–orbit coupling.", "Within 0.3 eV of their bottom, the conduction bands have minima at Γ (one valley).", "The sums count the calculated bands' states within 1.2 eV of the band edges, with BoltzTraP2's limit on the Fermi function's argument (fd._FD_XMAX) set to 60. For the second set, our script finds the mean squared velocity at each energy in bins of 0.005 meV, on up to eight randomly shifted k-meshes.", "BoltzTraP2 interpolated the bands from 218 k-points that symmetry leaves distinct, and misses further points near the edges by about 1 meV. The crystal's lattice planes lie up to 8.5 Å apart, so each k-point near a band edge was put on a line of 12 across the zone, at right angles to those planes. As a check, the sums were repeated with lines of half as many, with other random shifts. That changes the given tables of Seebeck coefficients and conductivities by 1% or less, with a coefficient's size taken as at least 86 μV/K and at most 500.", "A null Seebeck coefficient at one doping is where the Fermi level would lie over 0.5 eV beyond the gap, which wasn't calculated."]}, "run_times": {"this_property": ["r²SCAN+SOC single point with band energies, 5 runs (59 atoms, 16 k-points): from 68 s (bands at 18 k-points) to 3.9 min (bands at 24 k-points) on 16 vCPUs, summing to 13 min.", "Gaussian-process model of a hybrid's correction to the bands, 3 runs: 1 to 2 s each on 4 vCPUs (AMD EPYC), summing to 4 s.", "HSE06+SOC single point with band energies, 5 runs (59 atoms, 4 k-points, bands at 6 k-points, light settings): 5.7 to 14 min each on 32 vCPUs, summing to 58 min.", "r²SCAN+SOC single point with band energies, 4 runs (59 atoms, 16 k-points): from 4.3 min to 18 min (both of those: bands at 43 k-points) on 16 vCPUs (Intel Xeon), summing to 35 min.", "BoltzTraP2, band interpolation and Boltzmann transport, 2 runs (59 atoms, 12 bands): 9 s (128 irreducible k-points) and 10 s (218 irreducible k-points) on 4 vCPUs (AMD EPYC).", "BoltzTraP2, band interpolation and search for valleys (59 atoms, 12 bands, 51 irreducible k-points): 3 s on 4 vCPUs (AMD EPYC).", "Together these used 44 vCPU-hours."]}}